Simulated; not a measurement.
{"material": "amorphous Si₆₂Ca₂₃B₁₅ oxide", "nominal_atomic_percent": {"B": 5.57, "Ca": 8.53, "O": 62.89, "Si": 23.01}, "how_its_cells_were_made": "The learned potential PET-MAD-S 1.6 cooled 6 melts of about 100 atoms (starting temperature 4200 to 4500 K) at 110 to 120 K/ps, with its pressure corrected to DFT's, to 45% of their starting temperature, and then to 300 K in a few ps. VASP, in r²SCAN+rVV10 without spin, then relaxed each glass's atoms and volume at 0 K. Springs kept the hot anions from pairing. So fast a quench leaves more disorder than a real glass has, and the composition may really crystallise or unmix.", "cell": "Number 3 of 6. One cell's values scatter about the glass's.", "atoms_in_the_cell": {"B": 4, "Ca": 9, "O": 61, "Si": 23}, "structure": {"method": "A learned potential's quench, last relaxed in r²SCAN+rVV10 by our DFT code.", "cubic_cell_side_angstrom": 10.987, "positions_angstrom": {"B": [[8.14, 9.81, 8.01], [10.47, 6.02, 5.72], [0.42, 3.96, 0.92], [10.08, 10.24, 0.04]], "Ca": [[10.53, 8.78, 5.92], [7.01, 3.07, 0.86], [7.65, 7.28, 7.37], [9.35, 0.41, 2.58], [3.04, 1.76, 2.62], [8.02, 8.03, 10.76], [10.26, 1.96, 9.37], [5.08, 5.76, 9.16], [1.05, 0.81, 6.06]], "O": [[2.53, 4.73, 5.85], [10.61, 2.23, 6.93], [10.05, 6.52, 7.07], [9.53, 4.33, 8.55], [9.81, 2.56, 4.35], [4.08, 10.83, 10.07], [10.6, 9.68, 9.86], [3.63, 8.52, 0.6], [1.04, 7.87, 0.52], [0.71, 5.67, 8.94], [3.4, 4.13, 1.53], [9.95, 9.31, 1.15], [7.61, 6.99, 2.92], [3.68, 0.35, 6.48], [0.9, 8.67, 2.98], [1.03, 5.2, 0.63], [1.47, 0.47, 9.61], [6.99, 5.1, 8.13], [9.45, 6.75, 4.83], [6.47, 0.9, 10.4], [10.5, 4.63, 5.63], [4.07, 3.72, 3.97], [8.29, 3.39, 6.47], [5.85, 6.92, 0.02], [4.88, 9.25, 5.55], [3.36, 1.84, 8.54], [2.25, 2.21, 4.84], [5.79, 6.97, 4.85], [1.44, 0.25, 2.32], [0.77, 6.66, 5.34], [3.16, 2.01, 0.16], [4.33, 2.92, 6.43], [6.07, 9.41, 0.23], [8.23, 0.23, 8.35], [2.12, 8.94, 9.39], [7.5, 9.01, 8.89], [5.34, 5.57, 2.65], [3.24, 7.26, 5.69], [4.86, 0.21, 1.56], [5.35, 8.13, 2.43], [5.84, 1.22, 7.81], [2.77, 4.17, 9.85], [4.76, 0.49, 4.06], [10.94, 10.55, 4.45], [5.79, 2.32, 2.46], [0.69, 10.04, 7.45], [7.23, 10.98, 2.91], [8.86, 2.5, 1.93], [8.9, 4.79, 3.13], [9.23, 6.76, 9.5], [8.64, 9.34, 6.85], [5.31, 7.29, 7.4], [2.53, 10.12, 4.53], [5.24, 3.8, 10.57], [2.76, 5.91, 3.5], [7.75, 2.64, 9.04], [9.6, 0.46, 0.15], [0.19, 3.74, 2.29], [10.07, 6.95, 2.18], [0.16, 3.13, 10.92], [2.82, 6.56, 10.16]], "Si": [[8.03, 3.92, 7.99], [2.98, 1.01, 9.87], [9.71, 3.39, 2.92], [4.36, 1.58, 7.3], [4.0, 10.51, 5.1], [5.37, 10.85, 0.08], [6.03, 6.92, 3.26], [5.86, 0.76, 2.82], [1.7, 5.34, 10.16], [0.95, 9.98, 9.0], [0.03, 8.17, 1.73], [2.27, 6.13, 5.07], [7.05, 1.17, 8.88], [3.75, 3.55, 0.03], [3.22, 3.36, 5.31], [10.14, 5.86, 8.58], [4.78, 7.68, 5.96], [1.22, 10.21, 3.49], [2.4, 8.04, 10.68], [9.05, 6.36, 3.31], [3.89, 4.89, 2.89], [5.19, 8.13, 0.81], [9.84, 3.18, 5.9]]}}, "density": {"method": "The volume that VASP's r²SCAN+rVV10 gave after the learned potential's quench.", "known_error": "It was 4% from the measured density (root mean square) in 45 oxide glasses and dense films.", "g_per_cm3": 2.54}, "thermal_conductivity": {"method": "Calculated by the harmonic theory of Allen and Feldman, in r²SCAN+rVV10 without spin, by our plane-wave PAW DFT code. That relaxed the cell's atoms again at its volume, to 0.003 eV/Å, and found its force constants by perturbation theory, at 500 eV and Γ. They were interpolated to 4×4×4 wavevectors, with the long-ranged forces of the Born charges. A mode's diffusivity sums its couplings to the others by the heat flux, and we gave that sum's delta function a Gaussian's standard deviation of 1.5 meV, which is four spacings of the lower half of the modes. The modes have Bose–Einstein statistics, and the structure is frozen at every temperature. Anharmonicity, the long free paths of sound waves, any electrons' heat and a film's interfaces are left out.", "known_error": "It usually reads low, and it failed its check on films. For about 55 bulk oxide glasses at room temperature, it gave a median 0.8 of the measured value, and 0.65 to 1.1 for eight in ten. About a quarter of those were measured as diffusivities, which we multiplied by our own heat capacities. For 19 oxide and nitride films the median was 0.8 too, but that range was 0.5 to 1.6, and it predicted the changes between one laboratory's films no better than assuming none. In–Zn and In–Ga–Zn oxides read 0.45 to 0.75, and no oxide of Hf or Zr could be checked. Other temperatures are nearly unchecked, and the cold values can be much lower still, as Si₃N₄'s was at 100 K.", "at_300_k_w_per_m_k": 0.839, "along_x_y_and_z_at_300_k_w_per_m_k": [0.822, 0.831, 0.863], "by_temperature_w_per_m_k": {"100 K": 0.439, "150 K": 0.6, "200 K": 0.708, "250 K": 0.783, "300 K": 0.839, "400 K": 0.914, "500 K": 0.961, "600 K": 0.992}}, "dielectric_response": {"method": "Perturbation theory in r²SCAN+rVV10 by our DFT code, on a shifted 2×2×2 mesh, with the ions' part from the harmonic modes at Γ. One soft mode can dominate that part in a cell.", "known_error": "These weren't themselves checked against measurements. In 356 oxide cells both constants were a median 2% above those of a method in VASP, whose static constant erred by about 25% against measured oxides. That one was 1.6 to 1.8 times too high for five of nine films with much La or Zr, and only 0.4 to 0.6 of the four highest measured constants, those of Nb₂O₅, SrTa₂O₆, LaLuO₃ and a bismuth borate.", "electronic_dielectric_constant": 2.44, "static_dielectric_constant": 6.36, "mean_born_charges_e": {"B": 2.16, "Ca": 2.35, "O": -1.69, "Si": 3.18}}, "run_times": ["r²SCAN+rVV10 relaxation, perturbation theory with a field and Allen–Feldman sums in our DFT code (97 atoms): 450 s on 16 vCPUs (AMD EPYC)."]}